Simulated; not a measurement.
{"formula": "Gd3Al5O12", "space_group": "Ia-3d", "property": "band gap and magnetic moments under pressure", "method": {"name": "r²SCAN, from cells of slightly less and more volume with the shape and atoms relaxed, at 0 K", "program": "dft", "known_error": "In our tests of r²SCAN on nine mostly stiff crystals without moments, the gap's dE/d ln V was on average 1.0 eV from the measured one and its dE/dP 7 meV per GPa, though a soft crystal's error per GPa can be many times that, and those tests say nothing of a magnet's slopes."}, "notes": ["The remaining notes are on the crystal's structure and ground state.", "The gap in r²SCAN is typically 20 to 30% too narrow, by our tests.", "r²SCAN can choose the wrong magnetic order, or give one to a crystal that really has none."], "caution": "Some of these results are doubtful; see the notes after them.", "structure": {"cell": {"a": 12.106}, "sites": [["Gd", "24c", 0.125, 0, 0.25], ["Al", "16a", 0, 0, 0], ["Al", "24d", 0.375, 0, 0.25], ["O", "96h", 0.0317, 0.049, 0.6483]], "relaxed_in": "r²SCAN", "starting_structure": "a calculated one from the Materials Project"}, "values": {"gap_slope_with_pressure_meV_per_GPa": 0.9, "gap_slope_with_log_volume_eV": -0.17, "least_direct_gap_slope_with_log_volume_eV": -0.17, "log_moment_slope_with_log_volume": 0.02, "hydrostatic_bulk_modulus_GPa": 185}, "ground_state": {"method": "r²SCAN", "program": "dft", "energy_above_hull_meV_per_atom": 0, "band_gap_eV": 4.81, "magnetic_order": "antiferromagnetic", "kind_of_order_is_decided_in_this_method": false}, "notes_on_the_results": {"notes": ["With 2% less and more volume (steps of 0.02 in ln V), and the shape and atoms relaxed, in the same magnetic order, the pressure changes by +3.86 and −3.54 GPa, which is a bulk modulus of 185 GPa.", "The r²SCAN gap changes by 0 meV when squeezed and by −6 meV when stretched, so dE/d ln V is −0.17 eV and dE/dP is 0.9 meV per GPa. The two sides differ, so that slope is rough.", "The gap stays direct, so the least direct gap has nearly the same slope.", "The integral of the spin density's size, which is 1.06 μB per atom, changes by −0.04% when squeezed and by +0.04% when stretched, so d ln m/d ln V is 0.02.", "A slope of under 1 eV in the volume is within the method's error, so even its sign is unsure.", "The remaining notes are on the crystal's structure and ground state.", "The magnetic order is undecided, since the lowest states are too close to rank with confidence.", "The gap depends on the order: in r²SCAN and on the same k-points, another state, with a net moment of 7.0 μB per formula unit, has a gap that is 0.13 eV narrower."]}, "run_times": {"this_property": ["r²SCAN relaxation in a fixed cell, 5 runs (80 atoms, 4×4×4 k-mesh, spin-polarised): from 8.3 min (5 steps) to 11 min (6 steps) on 16 vCPUs (AMD EPYC), summing to 47 min.", "r²SCAN single point with band energies, 3 runs (80 atoms, 4×4×4 k-mesh, bands at 35 k-points, spin-polarised): 6.3 to 23 min each on 16 vCPUs (AMD EPYC), summing to 40 min.", "Together these used 23 vCPU-hours."]}}